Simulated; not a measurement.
{"step": "O3* → O2* + O*", "covered_by": "O*, 6 in the cell, or 5.8 a nm²", "face": "Ir(111)", "about": "Part of a network of reactions for the thermal atomic layer deposition of Ir on itself. The slab was cut from the crystal at rev-vdW-DF2's lattice (a = 3.859 Å), and is 11.1 Å thick, with its lowest 67% of atoms held. In rev-vdW-DF2's tests of this slab with Cl, CO and an adatom, a finer k-mesh than the energies' moved an energy of adsorption by up to 0.02 eV (1.0%), a wider cell (where the site was the same) by 0.05 eV (2.3%), and more held layers by 0.06 eV (2.9%), where the percentages are of those energies' mean size.", "method": "Plane-wave PAW DFT in our DFT code. rev-vdW-DF2 made the structures and vibrations, from starts that learned potentials proposed, and r²SCAN+rVV10, optB88-vdW and RPBE are single points on those structures. optB88-vdW is close kin to rev-vdW-DF2, so their agreement shows little. RPBE has no dispersion, so it binds large fragments too weakly, to the slab and to each other. A star marks what is adsorbed. Energies are electronic, with no zero-point energy unless they say so. PET-MAD ran with D3 dispersion. The slab is Ir96, with its lowest 64 atoms held, in a cell of 1.03 nm² by 27.5 Å, with a dipole correction. Its k-mesh is 2×2 shifted for structures and 3×3 shifted for energies, which are extrapolated from a Gaussian smearing of 0.2 eV. Each energy had a search for lower electronic states. rev-vdW-DF2's also tested for a magnet, and the other methods have spin only where it found one. In a bond or a structure the slab's atoms are marked (s) and the layer's (l), and z is from the slab's highest atom under the layer alone. Atoms count as bonded within 1.22 times the sum of their covalent radii plus 0.1 Å, and hollows of different stacking aren't told apart. Wavenumbers are with the slab held still, so by the reduced mass the stretch of a bond to one of its atoms is too low, by up to about half where that atom is much the lighter. The layer is held still too, so the stretch of a heavy atom's bond to one of its light atoms can be several times too low. The layer's copies are spectators, and whatever the equation names is added to them. Every structure has that same count, which stay whole on the slab but are arranged anew, and its energy is taken against the layer alone, as its own search arranged it, which needn't be the lowest way. What is added can squeeze the spectators into the rest of a small cell, which can cost more than on a wide face at this coverage. Only a metal atom that is added, bare or in a complex, may bond to spectators, and not if one of its ligands is their like. Any other bond to one counts as another species, and so as another step. Whether such a layer would form, or last at a process's temperature, isn't tested here. Each reactant and product is at its lowest found, in a cell of its own with the whole layer. But O3* was sought by landing the free molecule, so a lower form may lie behind a barrier. A path may pass through such a form, and the values still count from the given one.", "the_layer_alone_in_rev-vdW-DF2": {"copies_by_their_bonds": {"O to 3 Ir": 6}}, "search": "The learned potential PET-MAD began 18 scans and 40 guesses with the bonds half made, tried tops in 32 further arrangements of the spectators, and refined the lowest. DFT tried 3 of its lowest paths, and a lower one may exist. Moves between sites, of the spectators too, are taken to be faster than the step.", "known_errors": ["Against 15 barriers of small molecules on Ru, Rh, Ir and NiAl, derived from measurements (three are those of functionals that match molecular beams, one of them RPBE), the mean absolute error was 0.41 eV (46% of the mean size) in rev-vdW-DF2, 0.50 (55%) in r²SCAN+rVV10, 0.35 (39%) in optB88-vdW and 0.16 (18%) in RPBE. On average rev-vdW-DF2 put the 7 from the gas 0.56 eV (77%) too low, the 5 splittings on the surface 0.29 eV (31%) too low and the 3 recombinations 0.28 eV (22%) too high. In rev-vdW-DF2, 29 differences between them of over 0.2 eV (0.87 on average) were 58% off, and 86% had the right sign. So rev-vdW-DF2 missed our pass mark (0.2 eV and 25%, with differences under 50% off and 85% right in sign). RPBE met it. Trends between faces are barely tested. No measured case had a halogen, a precursor or a large ligand, or was on Mo or a silicide.", "That check is of clean faces. Among spectators only two values were checked, water's binding among O on Ru and CO's barrier to burning among O on Rh (with 0.44 of a layer, against the measured 0.5), and the mean absolute error was 0.18 eV (20% of the mean size) in rev-vdW-DF2, 0.33 (37%) in r²SCAN+rVV10, 0.18 (21%) in optB88-vdW and 0.27 (30%) in RPBE. These are too few for a pass.", "A lower arrangement may exist. A fragment that is no step's reactant has seldom had such a start.", "Of 161 random states and tops on covered faces, a search twice as long from another seed found one lower by over 0.1 eV for 29 (18%), by 1.12 eV at most, and only a higher one for 25. It found one for 1 of the 2 that had none.", "In 14 random cases with no spin in the narrower cells, VASP's r²SCAN+rVV10 gave the saddles' heights over their two ends within 0.008 eV of this program's on average (1.0% of their mean size), and 0.04 eV at worst."], "outcome": "In DFT a rough band between a minimum of the reactants and one of the products showed no saddle above both, so the top is the highest minimum on it.", "top_above_the_reactants_eV": {"covered": {"rev-vdW-DF2": 0.0, "r²SCAN+rVV10": 0.0, "optB88-vdW": 0.0, "RPBE": 0.0, "range": "0.00 eV, of values near zero (0.00 eV without RPBE)"}}, "top_above_the_free_molecule_eV": {"covered": {"rev-vdW-DF2": -2.46, "r²SCAN+rVV10": -2.87, "optB88-vdW": -2.53, "RPBE": -1.47, "range": "1.40 eV, 60% of their mean size (0.41 eV without RPBE)", "signs": "agree"}}, "top_above_the_products_eV": {"covered": {"rev-vdW-DF2": 1.77, "r²SCAN+rVV10": 1.92, "optB88-vdW": 1.75, "RPBE": 1.6, "range": "0.32 eV, 18% of their mean size (0.17 eV without RPBE)"}}, "reaction_energy_eV": {"covered": {"rev-vdW-DF2": -1.77, "r²SCAN+rVV10": -1.91, "optB88-vdW": -1.75, "RPBE": -1.6, "range": "0.31 eV, 18% of their mean size (0.16 eV without RPBE)", "signs": "agree"}, "clean": {"rev-vdW-DF2": -2.21, "r²SCAN+rVV10": -2.34, "optB88-vdW": -2.23, "RPBE": -2.12}}, "rates": {"about": "By transition-state theory, at kT/h over the highest in free energy of the top and the two sides, with no tunnelling, diffusion or count of equivalent paths. Where two fragments meet, a constant is per site, and is to be multiplied by both coverages. The adsorbate's atoms vibrate harmonically on a rigid slab, with imaginary modes and those under 50 cm⁻¹ raised to that, which understates the entropy of what is loosely bound. They leave out the layer's own vibrations and the entropy of its arrangements.", "°C": [200, 300, 400], "forward": {"rev-vdW-DF2_zero_point_change_to_the_top_eV": 0.0, "rev-vdW-DF2_prefactor_over_the_top_at_300_°C_per_s": "1.2e+13", "log10_rate_constant_per_s": {"rev-vdW-DF2": [13.0, 13.0, 13.1], "r²SCAN+rVV10": [12.9, 13.0, 13.1], "optB88-vdW": [13.0, 13.1, 13.1], "RPBE": [13.0, 13.0, 13.1], "range": [0.1, 0.1, 0.0], "range_without_RPBE": [0.1, 0.1, 0.0]}}, "backward": {"rev-vdW-DF2_zero_point_change_to_the_top_eV": -0.03, "rev-vdW-DF2_prefactor_over_the_top_at_300_°C_per_s": "7.6e+13", "log10_rate_constant_per_s": {"rev-vdW-DF2": [-4.8, -1.4, 1.0], "r²SCAN+rVV10": [-6.3, -2.7, -0.1], "optB88-vdW": [-4.5, -1.2, 1.1], "RPBE": [-3.0, 0.1, 2.2], "range": [3.3, 2.8, 2.3], "range_without_RPBE": [1.8, 1.5, 1.2]}}, "from_the_gas": {"about": "Of an ideal gas that is trapped at every collision, and then either leaves or takes this step, on 15 sites a nm². It assumes a free way to where the path begins, which may be a ready hole in the layer, so the real chance may be orders of magnitude lower.", "collisions_per_site_and_s_at_10_Pa": [12000.0, 11000.0, 9800.0], "log10_chance_per_collision_if_the_way_in_is_free": {"rev-vdW-DF2": [0.0, 0.0, 0.0], "r²SCAN+rVV10": [0.0, 0.0, 0.0], "optB88-vdW": [0.0, 0.0, 0.0], "RPBE": [0.0, 0.0, 0.0], "range": [0.0, 0.0, 0.0], "range_without_RPBE": [0.0, 0.0, 0.0]}}}, "in_rev-vdW-DF2": {"apart": {"O3*": "O to 1 Ir (×2)", "O*": "O to 3 Ir", "O2*": "O to 1 Ir (×2)"}, "along_the_path": {"before": {"eV_against_the_top_on_the_structures_mesh": 0.0, "parting_O1–O2_Å": 1.45, "bonded": "O to 1 Ir (×2)"}, "top": {"eV_against_the_top_on_the_structures_mesh": 0.0, "parting_O1–O2_Å": 1.45, "bonded": "O to 1 Ir (×2)"}, "after": {"eV_against_the_top_on_the_structures_mesh": -0.9, "parting_O1–O2_Å": 2.76, "bonded": "O to 1 Ir (×3)"}}, "at_the_top": {"bonds_to_the_slab_Å": {"O1–Ir(s)": [1.98], "O3–Ir(s)": [1.99]}, "own_bonds_Å": {"O1–O2": 1.45, "O2–O3": 1.43}, "bader_charge_e": -0.76, "bader_charges_e": {"O1": -0.37, "O2": -0.03, "O3": -0.36}, "work_function_eV": {"the_layer_alone": 6.13, "with_it": 6.45}, "wavenumbers_cm-1": "74 147 179 200 313 442 519 560 745", "to_the_nearest_spectators_Å": ["O3–O(l) 3.23", "O1–O(l) 3.23", "O1–O(l) 3.46"], "structure_Å": "O1 0.00 0.00 1.88; O2 -0.10 -1.41 2.19; O3 1.16 -2.03 1.89; Ir(s) 0.05 0.26 -0.08; Ir(s) 1.42 -2.11 -0.08; O(l) 1.43 -5.17 1.21; O(l) -2.60 1.80 1.21; O(l) 2.83 1.87 1.22"}}, "notes": ["On the clean face's lowest proposed path DFT found no saddle, as it only falls towards the products, so there is no top to compare."], "doubts": ["The barrier to getting through the layer from the gas has no estimate here, and may be what limits this step.", "Some of these results are doubtful; see the notes after them."], "notes_on_the_results": {"doubts": ["In rev-vdW-DF2 3 of 6 starts of O3* didn't stay as they were. The lowest of those became O2* + O*, 1.36 eV below the given state, which may be short-lived.", "On PET-MAD 19 of 56 starts of O3* broke up, so it may split where it reaches the slab, as most of those starts put it in a ready hole in the layer. Its state is only the lowest that stayed whole.", "In rev-vdW-DF2 1 of 2 starts of O3* on the clean face didn't stay as they were. The lowest of those became O2* + O*, 2.06 eV below the given state, which may be short-lived.", "On PET-MAD 43 of 48 starts of O3* on the clean face broke up, so it may split as it lands. Its state is only the lowest that stayed whole."]}, "run_times": ["a search for a fragment's layers with the learned potential PET-MAD (114 atoms): 1,346 s on 16 vCPUs (AMD EPYC).", "anneals by molecular dynamics, and relaxations with a learned potential, and not DFT (102 atoms): 136 s on one shared H100.", "relaxations with a learned potential, and not DFT (102 atoms): 1 s on one shared H100.", "rev-vdW-DF2 relaxation of a slab in our DFT code, 4 runs (102 atoms): 75 to 103 s each on 16 vCPUs (AMD EPYC).", "rev-vdW-DF2 single point on a slab in our DFT code, with a search for lower electronic states, 3 runs (102 to 105 atoms): 43 to 843 s each on 16 vCPUs (AMD EPYC, Intel Xeon).", "a search for a fragment's poses with the learned potential PET-MAD (99 atoms): 410 s on 16 vCPUs (AMD EPYC).", "a search for a step's saddles with the learned potential PET-MAD, 2 runs (99 to 105 atoms): 599 to 1,537 s each on 16 vCPUs (AMD EPYC).", "a search for a fragment's poses among spectators with the learned potential PET-MAD (105 atoms): 572 s on 16 vCPUs (AMD EPYC).", "rev-vdW-DF2 search for a saddle and its ends in our DFT code, with the learned potential PET-MAD choosing the steps (105 atoms): 3,899 s on 16 vCPUs (Intel Xeon).", "r²SCAN+rVV10 single point on a slab in our DFT code, with a search for lower electronic states, 2 runs (102 to 105 atoms): 228 to 755 s each on 16 vCPUs (AMD EPYC, Intel Xeon).", "optB88-vdW single point on a slab in our DFT code, with a search for lower electronic states, 2 runs (102 to 105 atoms): 60 to 98 s each on 16 vCPUs (AMD EPYC).", "RPBE single point on a slab in our DFT code, with a search for lower electronic states, 2 runs (102 to 105 atoms): 61 to 79 s each on 16 vCPUs (AMD EPYC).", "rev-vdW-DF2 force constants of an adsorbate by finite differences in our DFT code (105 atoms): 1,426 s on 16 vCPUs (Intel Xeon)."]}